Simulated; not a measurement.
{"formula": "LaCo2Ga", "space_group": "R-3m", "property": "relaxed structure and formation energy", "method": {"name": "r²SCAN", "program": "dft", "known_error": "On magnetic metals in our tests, it missed measured formation enthalpies by 0.08 eV per atom and volumes by 2% on average. Its competing phases and elements may have used any of our builds. Put on one zero, their energies agreed within 0.13 meV per atom in nine of ten, but about one magnetic run in fifty ended in another state."}, "notes": ["A learned potential took the relaxation's first steps, and DFT finished it. No distortion of lower symmetry was looked for, except any that an order of spins or orbitals brings, so the crystal may be unstable against one.", "The hull is built from a list of measured and predicted phases of these elements, in the same method. Most of those were relaxed by a learned potential and then loosely by DFT, which in a few left the potential's cell as it was.", "In our tests the cohesive energies of 22 transition metals missed by 0.4 eV per atom on average, and a compound carries its elements' errors in proportion.", "The states at the Fermi level are averaged over about 0.1 eV.", "The formation energy is relative to double hcp La, ferromagnetic fcc Co (lower in r²SCAN than its usual form) and α-Ga.", "r²SCAN puts the magnetic metals Cr, Fe and Co too low in energy beside many of their compounds, so one that has been made can seem unstable, most of all where that element is among its competing phases. In our tests, the formation energies of CoSb, Co₂P, Zr₂Co, HfCo₂, FeGe, FeSi and Cr₃Si lay about 0.1 to 0.2 eV per atom above measured ones, but those of Pt's alloys with Cr or Fe (CrPt₃, FePt, FePt₃ and Fe₃Pt) lay about as far below.", "r²SCAN can give a metal moments that are too large, or that the real one lacks, and can choose the wrong order."], "structure": {"cell": {"a": 4.194, "c": 15.423}, "sites": [["La", "3a", 0, 0, 0], ["Co", "6c", 0, 0, 0.178], ["Ga", "3b", 0, 0, 0.5]], "relaxed_in": "r²SCAN", "before_relaxation": {"source": "a calculated one from the Alexandria database", "space_group": "R-3m", "cell": {"a": 4.225, "c": 14.439}, "sites": [["La", "3a", 0, 0, 0], ["Co", "6c", 0, 0, 0.1826], ["Ga", "3b", 0, 0, 0.5]]}}, "values": {"formation_energy_eV_per_atom": -0.246, "energy_above_hull_meV_per_atom": 99, "cohesive_energy_eV_per_atom": 4.3, "band_gap_eV": 0.0, "states_at_fermi_level_per_eV_per_atom": 0.46, "unenhanced_sommerfeld_coefficient_mJ_per_K2_per_mol_of_atoms": 1.09, "density_g_per_cm3": 6.92, "volume_Å3_per_atom": 19.57, "magnetic_order": "antiferromagnetic", "kind_of_order_is_decided_in_this_method": true, "net_moment_μB_per_formula_unit": 0.0, "dimensions_of_bonding": 3, "is_polar": false, "nearest_neighbours_Å": {"Co–Ga": 2.43, "La–Co": 2.75}, "neighbours": {"La": "8 Co (2 at 2.75 and 6 at 3.41 Å, the nearest two 180° apart) and 6 Ga at 3.53 Å", "Co": "3 Ga at 2.43 Å, 3 Co at 2.45 Å and 4 La (1 at 2.75 and 3 at 3.41 Å)", "Ga": "6 Co at 2.43 Å and 6 La at 3.53 Å [distorted icosahedron]"}, "lowest_mixture_of_other_formulas": [{"formula": "LaGa", "space_group": "Cmcm", "share_of_atoms": 0.5, "formation_energy_eV_per_atom": -0.69, "structure_is_from": "the Materials Project"}, {"formula": "Co", "share_of_atoms": 0.5}], "energy_above_that_mixture_meV_per_atom": 99}, "notes_on_the_results": {"notes": ["Another structure of this formula, one from Alexandria in space group Pmma, lies 46 meV per atom below the crystal. That structure has a formation energy of −0.293 eV per atom and 18.5 Å³ per atom, and is listed with 8 atoms in its primitive cell. On its own mesh of k-points, that structure's gap is zero in r²SCAN."]}, "run_times": {"relaxation_and_ground_state": ["The learned potential PET-OMat, first guess at the structure, which DFT may not use (4 atoms): 8 s on 4 vCPUs (AMD EPYC).", "r²SCAN single point, 7 runs: from 7 s (4 atoms, 675 k-points, light settings) to 17 s (8 atoms, 392 k-points, spin-polarised, light settings) on 4 vCPUs (Intel Xeon), summing to 82 s.", "r²SCAN single point, 6 runs (8 atoms, spin-polarised): from 6 s (350 k-points, light settings) to 29 s (576 k-points) on 16 vCPUs, summing to 86 s.", "r²SCAN relaxation, 6 runs (spin-polarised): from 5 s (4 atoms, 675 k-points, 2 steps) to 31 s (4 atoms, 3,456 k-points, 5 steps) on 16 vCPUs, summing to 2.0 min.", "r²SCAN single point (4 atoms, 675 k-points, spin-polarised, light settings): 87 s on 4 vCPUs (Intel Xeon).", "r²SCAN single point with band energies (8 atoms, 1,728 k-points, bands at 180 k-points, spin-polarised): 18 s on 16 vCPUs (AMD EPYC).", "Together these used 72 vCPU-minutes."]}}